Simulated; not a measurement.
{"formula": "RbNaOs2O8", "space_group": "C2/m", "property": "relaxed structure and formation energy", "method": {"name": "r²SCAN", "program": "dft", "known_error": "On oxides and halides in our tests, it missed measured formation enthalpies by 0.07 eV per atom and volumes by 1% on average. Its competing phases and elements may have used any of our builds. Put on one zero, their energies agreed within 0.13 meV per atom in nine of ten, but about one magnetic run in fifty ended in another state."}, "notes": ["A learned potential took the relaxation's first steps, and DFT finished it. No distortion of lower symmetry was looked for, except any that an order of spins or orbitals brings, so the crystal may be unstable against one.", "The values with spin–orbit coupling rest on a further run, with no atom moved and the spins started along c. All the others leave it out.", "The hull is built from a list of measured and predicted phases of these elements, in the same method. Most of those were relaxed by a learned potential and then loosely by DFT, which in a few left the potential's cell as it was.", "In our tests the cohesive energies of 22 transition metals missed by 0.4 eV per atom on average, and a compound carries its elements' errors in proportion.", "A label such as O1 counts that element's sites, in the structure's order.", "The formation energy is relative to bcc Rb, bcc Na, hcp Os and O₂ molecules.", "Our list of phases has no other structure of this formula, so none was compared.", "Its gap is called direct or indirect in the zone of the magnetic cell, which is twice as large as the crystal's primitive cell and folds its bands.", "The magnetic orders were compared without spin–orbit coupling, which is strong on Os, and can change which is lowest.", "r²SCAN can choose the wrong magnetic order, or give one to a crystal that really has none."], "caution": "Some of these results are doubtful; see the notes after them.", "values": {"formation_energy_eV_per_atom": -1.326, "energy_above_hull_meV_per_atom": 47, "cohesive_energy_eV_per_atom": 4.73, "band_gap_eV": 0.22, "gap_is_direct": true, "least_direct_gap_eV": 0.22, "density_g_per_cm3": 4.31, "volume_Å3_per_atom": 19.8, "magnetic_order": "antiferromagnetic", "kind_of_order_is_decided_in_this_method": false, "net_moment_μB_per_formula_unit": 0.0, "formation_energy_with_spin_orbit_eV_per_atom": -1.326, "band_gap_with_spin_orbit_eV": 0.22, "dimensions_of_bonding": 3, "is_polar": false, "nearest_neighbours_Å": {"Os–O": 1.74, "Na–O": 2.34, "Rb–O": 2.94}, "neighbours": {"Rb": "12 O (6 at 2.94 to 2.95 and 6 at 3.34 to 3.51 Å)", "Na": "6 O (4 at 2.34 and 2 at 2.35 Å) [NaO₆ octahedron, angles 83 to 97°]", "Os": "4 O at 1.74 Å [OsO₄ tetrahedron, angles 106 to 113°]", "O1": "1 Os at 1.74 Å, 1 Na at 2.35 Å and 1 Rb at 2.94 Å", "O2": "1 Os at 1.74 Å and 3 Rb (1 at 3.34 and 2 at 3.51 Å)", "O3": "1 Os at 1.74 Å, 1 Na at 2.34 Å and 1 Rb at 2.95 Å"}, "shortest_distances_of_other_pairs_Å": {"Rb–Na": 3.84, "Rb–Os": 3.87}, "lowest_mixture_of_other_formulas": [{"formula": "NaOsO4", "space_group": "I4_1/a", "share_of_atoms": 0.5, "formation_energy_eV_per_atom": -1.349, "structure_is_by_analogy": true}, {"formula": "RbOsO4", "space_group": "I4_1/a", "share_of_atoms": 0.5, "formation_energy_eV_per_atom": -1.397, "structure_is_by_analogy": true}], "energy_above_that_mixture_meV_per_atom": 47}, "structure": {"cell": {"a": 10.446, "b": 5.928, "c": 7.674, "beta": 90.45}, "sites": [["Rb", "2a", 0, 0, 0], ["Na", "2c", 0, 0, 0.5], ["Os", "4i", 0.33, 0, 0.2329], ["O", "4i", 0.1727, 0, 0.3051], ["O", "4i", 0.3199, 0, 0.006], ["O", "8j", 0.0838, 0.2653, 0.6965]], "relaxed_in": "r²SCAN", "before_relaxation": {"source": "a calculated one from the Alexandria database", "space_group": "P-3m1", "cell": {"a": 6.078, "c": 7.959}, "sites": [["Rb", "1a", 0, 0, 0], ["Na", "1b", 0, 0, 0.5], ["Os", "2d", "1/3", "2/3", 0.2375], ["O", "2d", "1/3", "2/3", 0.0156], ["O", "6i", 0.1742, 0.8258, 0.3072]]}}, "notes_on_the_results": {"notes": ["The crystal's relaxation began in space group P-3m1 with 12 atoms in the primitive cell, and didn't keep that symmetry.", "Through its 6 O, Na shares corners with 6 Os. Through its 4 O, Os shares corners with 3 Na. That count leaves out Rb.", "The magnetic order is undecided, since the lowest states are too close to rank with confidence.", "Spin–orbit coupling changes the gap by at most a third, and on average narrows the direct gaps by under a third of the least one, so the bands are taken not to be inverted by it.", "Without a U, the gap in r²SCAN of a compound with moments on an open d shell can be several times too narrow."]}, "run_times": {"relaxation_and_ground_state": ["The learned potential PET-MAD, first guess at the structure, which DFT may not use (12 atoms): 12 s on 4 vCPUs (Intel Xeon).", "r²SCAN single point, 8 runs (12 atoms): from 6 s (100 k-points, light settings) to 19 s (100 k-points, spin-polarised, light settings) on 4 vCPUs, summing to 1.7 min.", "r²SCAN single point, 14 runs (spin-polarised): from 7 s (24 atoms, 50 k-points, light settings) to 47 s (24 atoms, 144 k-points) on 16 vCPUs, summing to 4.6 min.", "r²SCAN relaxation, 5 runs (spin-polarised): from 20 s (12 atoms, 400 k-points, 2 steps) to 72 s (24 atoms, 80 k-points, 9 steps) on 16 vCPUs (Intel Xeon), summing to 3.6 min.", "r²SCAN single point with band energies, 3 runs (24 atoms, spin-polarised): from 10 s (36 k-points, bands at 9 k-points) to 30 s (144 k-points, bands at 34 k-points) on 16 vCPUs, summing to 67 s.", "r²SCAN+SOC single point with band energies, 2 runs (24 atoms, 36 k-points): 50 s (bands at 9 k-points) and 55 s (with a search for the band edges over many further k-points) on 16 vCPUs (Intel Xeon).", "Together these used 3.1 vCPU-hours."]}}